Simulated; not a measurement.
{"formula": "C12H8Br2MnN4", "space_group": "Pnnm", "property": "effective masses", "method": {"name": "r²SCAN+rVV10 without spin–orbit coupling or phonons, as the bare bands' conductivity masses, averaged over each edge's carriers at 300 K", "program": "The DFT code and BoltzTraP2 26.3.1", "known_error": "We have no test on magnets or on bands as narrow as its electrons' and holes', whose masses depend strongly on the functional, and whose real carriers often hop as small polarons."}, "notes": ["A carrier's mass is the harmonic mean over directions.", "The distance to the next band is the least at one k-point, among the states within 0.1 eV of the edge.", "Spin–orbit coupling splits a degenerate valence top, and can make the holes' density-of-states mass lighter.", "The moments are held in their order, which a real crystal may have lost at 300 K. Another order, even of nearly the same energy, can halve or double a heavy mass.", "Values are capped at 50 mₑ. A heavier mass is only rough, and the interpolation's noise can make it far too light.", "The remaining notes are on the crystal's structure and ground state.", "Without a U, the gap in r²SCAN+rVV10 of a compound with moments on an open d shell can be several times too narrow.", "r²SCAN+rVV10 can choose the wrong magnetic order, or give one to a crystal that really has none."], "values": {"electron_mass_mₑ": 3.6, "electron_masses_by_direction_mₑ": {"along c": 1.6, "along a": 6.7, "along b": 31}, "electron_density_of_states_mass_mₑ": 5.7, "effective_density_of_conduction_states_at_300_K_per_cm3": 3.4e+20, "distance_to_the_next_conduction_band_of_its_spin_eV": 0.0, "hole_mass_mₑ": 3.2, "hole_masses_by_direction_mₑ": {"along c": 1.2, "along a": 9.4, "along b": "over 50"}, "hole_density_of_states_mass_mₑ": 6.5, "effective_density_of_valence_states_at_300_K_per_cm3": 4.1e+20, "distance_to_the_next_valence_band_of_its_spin_eV": 0.0}, "structure": {"cell": {"a": 7.034, "b": 27.016, "c": 3.757}, "sites": [["Mn", "2a", 0, 0, 0], ["C", "4g", -0.0037, 0.2032, 0], ["C", "4g", 0.0423, 0.1147, 0], ["C", "4g", 0.1221, 0.162, 0], ["C", "4g", 0.3201, 0.1669, 0], ["C", "4g", 0.3371, 0.0783, 0], ["C", "4g", 0.4273, 0.1239, 0], ["N", "4g", 0.1151, 0.7653, 0], ["N", "4g", 0.1474, 0.0737, 0], ["H", "4g", 0.1103, 0.8904, 0], ["H", "4g", 0.3848, 0.2031, 0], ["H", "4g", 0.418, 0.0442, 0], ["H", "4g", 0.4191, 0.8746, 0], ["Br", "4g", 0.2604, 0.4669, 0]], "relaxed_in": "r²SCAN+rVV10", "starting_structure": "a measured one from the Crystallography Open Database"}, "ground_state": {"method": "r²SCAN+rVV10", "program": "dft", "energy_above_hull_meV_per_atom": 280, "magnetic_order": "antiferromagnetic"}, "notes_on_the_results": {"notes": ["Two bands of one spin meet at the conduction bottom, to within 5 meV.", "Holes: 1.19 mₑ along c, 9.36 along a and over 4200 along b, with a harmonic mean of 3.16. Their density-of-states mass, with all bands and valleys, is 6.48 mₑ. Two bands of one spin meet at the edge, to within 5 meV.", "The magnetic cell is twice as large as the crystal's primitive cell. That folds the bands, so the next band can be the same one, brought from another wavevector.", "The remaining notes are on the crystal's structure and ground state.", "Its volume ends 5% smaller than in the measured structure from which it began. The calculation leaves out thermal and zero-point expansion."]}, "run_times": {"this_property": ["r²SCAN+rVV10 single point with band energies, 9 runs (108 atoms, 40 k-points, spin-polarised): from 1.7 min (bands at 2 k-points) to 15 min (bands at 243 k-points) on 16 vCPUs (AMD EPYC), summing to 72 min.", "BoltzTraP2, band interpolation and Boltzmann transport (108 atoms, 24 bands, 375 irreducible k-points): 6 s on 4 vCPUs (AMD EPYC).", "Together these used 19 vCPU-hours."]}}